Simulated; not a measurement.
{"material": "amorphous La₀.₈Al₀.₂O₁.₂₉N₀.₁₄ on Si₃Ge", "family": "amorphous insulators on silicon, germanium and other cubic channels", "design": {"channel": "Si3Ge", "host": "La", "guest": "Al", "share": 0.2, "nitrogen": 0.1}, "what": "one periodic stack of amorphous La₀.₈Al₀.₂O₁.₂₉N₀.₁₄ and Si₃Ge(001), with two interfaces", "formula": "Al9La36Ge24N7O73Si64", "method": "A stack is periodic, with two abrupt interfaces on Si₃Ge(001), and has no native oxide, interlayer, hydrogen or fixed charge. The insulator has just enough extra anions to take the electrons of the faces' cut bonds. The channel is an unstrained, ordered cell of eight atoms, and not a random alloy. The insulator was melted and quenched between the faces by the learned potential PET-MAD, with every mass set to 25 u, under restraints that keep the channel whole, its back bonds free of anions, the anions apart and the film unpolarised. Then r²SCAN relaxed it for up to about eight steps at one k-point, with the channel's inner planes held, and lined up the two sides by the potentials at their atoms. The insulator's edges are medians over 6 cells of the glass alone, which PET-MAD quenched and r²SCAN relaxed. They are from PBE0 with 1/ε∞ of exact exchange, in one snapshot of PET-MAD's zero-point and 300 K vibrations. The channel's edges are HSE06's at r²SCAN's lattice, with the valence edge raised as spin–orbit coupling raises r²SCAN's. The code is our DFT code, but for the channel's lattice and spin–orbit shift and the glass's ε∞, which are VASP's.", "check_against_measurements": {"summary": "This method failed its check, against internal photoemission from one group on 12 channels and photoemission from seven groups on silicon. Between channels, a change in the insulator's conduction edge over the channel's valence edge was 0.68 eV off (root mean square), where 0.5 was allowed and predicting no change gives 0.70. A change of insulator was 0.69 eV off for electrons, against 0.64, and 0.87 for holes, against 0.92. Without silica, both were about twice as far off as predicting no change. Against internal photoemission, the conduction edges of insulators other than silica lay 0.5 eV too low on silicon, on average, and 0.5 eV too high on germanium. Barriers for holes were 0.7 eV too high on average, and Al₂O₃'s and HfO₂'s on silicon 0.9 to 2.3 eV too high. Nine of the alloy channels weren't compared, SiGe among them. The channel's gap, which the barrier for electrons subtracts, is unchecked, as are the density, the permittivity and the bonds.", "properties": {}}, "caveats": ["The potential feels no long-range field, and it sets where the ions near the interface end up, and so the interface's dipole. Melting eight pairs again in r²SCAN moved their mean barriers by up to 0.7 eV, and the standard errors leave that out.", "A stack has a gap if r²SCAN gives it over 0.3 eV at its one k-point. The others are averaged in, and the mean is unsound if they are the majority.", "By our own rule, a cell is partly crystallised if its cations' strongest Bragg peak is over half a perfect crystal's. Glassy ones have 0.15 to 0.4 of it, and some lie between.", "The hybrid's gaps of these glasses can miss those of real films by about 2 eV either way. Silica's is 9.9 eV against a measured 8.9 (Afanas'ev and Stesmans, 2000)."], "against_photoemission": "This very pair wasn't compared. In the check's AlLaO₃ on Si, the insulator's conduction edge over the channel's valence edge is within 0.1 eV of one group's measured value, and the barrier for holes is 0.36 eV above what follows from that group's gap of the insulator. Nitrogen moves the valence edge, and this design may miss by another amount.", "this_stack": {"electron_barrier_ev": 1.865, "hole_barrier_ev": 1.397, "r2scan_gap_at_one_k_point_ev": 0.532}, "mean_of_all_stacks": {"electron_barrier_ev": 1.719, "hole_barrier_ev": 1.539, "percent_with_a_gap": 80.0}, "partly_crystallised": false, "strongest_bragg_peak_of_the_cations": 0.247, "mean_atom_of_the_channel_faces": {"bonds_to_insulator_anions": 1.938, "bonds_to_insulator_cations": 0.0, "bonds_along_the_face": 0.0, "share_with_under_four_bonds": 0.062}, "largest_force_left_ev_angstrom": 0.076, "quench_ps": 13.8, "structure_from_learned_potential": {"lattice_angstrom": [[10.99, 0.0, 0.0], [0.0, 10.99, 0.0], [0.0, 0.0, 32.587]], "sites_fractional": [["Si", 0.0333, 0.0202, 0.4281], ["Si", 0.2408, 0.2328, 0.4238], ["Si", 0.9803, 0.473, 0.4271], ["Si", 0.2647, 0.7768, 0.4241], ["Si", 0.478, 0.9917, 0.4225], ["Si", 0.7672, 0.2717, 0.4255], ["Si", 0.5233, 0.5251, 0.4202], ["Si", 0.7425, 0.7288, 0.4204], ["Ge", 0.1254, 0.3734, 0.3829], ["Si", 0.3772, 0.1294, 0.3786], ["Ge", 0.123, 0.8778, 0.3806], ["Si", 0.3766, 0.635, 0.3816], ["Ge", 0.6285, 0.3746, 0.38], ["Si", 0.8815, 0.1275, 0.3855], ["Ge", 0.6247, 0.8769, 0.3821], ["Si", 0.885, 0.6205, 0.3808], ["Si", 0.0002, 0.2484, 0.3391], ["Ge", 0.2505, 0.002, 0.3369], ["Si", 0.0014, 0.7497, 0.3382], ["Ge", 0.2514, 0.5029, 0.3395], ["Si", 0.5021, 0.252, 0.3373], ["Ge", 0.7557, 0.0052, 0.34], ["Si", 0.5011, 0.7517, 0.3375], ["Ge", 0.7539, 0.5026, 0.337], ["Si", 0.1236, 0.1264, 0.2951], ["Si", 0.3764, 0.3736, 0.2951], ["Si", 0.1236, 0.6264, 0.2951], ["Si", 0.3764, 0.8736, 0.2951], ["Si", 0.6236, 0.1264, 0.2951], ["Si", 0.8764, 0.3736, 0.2951], ["Si", 0.6236, 0.6264, 0.2951], ["Si", 0.8764, 0.8736, 0.2951], ["Si", 0.9986, 0.0014, 0.2539], ["Si", 0.2514, 0.2486, 0.2539], ["Si", 0.9986, 0.5014, 0.2539], ["Si", 0.2514, 0.7486, 0.2539], ["Si", 0.4986, 0.0014, 0.2539], ["Si", 0.7514, 0.2486, 0.2539], ["Si", 0.4986, 0.5014, 0.2539], ["Si", 0.7514, 0.7486, 0.2539], ["Ge", 0.1236, 0.3736, 0.2117], ["Si", 0.3764, 0.1264, 0.2117], ["Ge", 0.1236, 0.8736, 0.2117], ["Si", 0.3764, 0.6264, 0.2117], ["Ge", 0.6236, 0.3736, 0.2117], ["Si", 0.8764, 0.1264, 0.2117], ["Ge", 0.6236, 0.8736, 0.2117], ["Si", 0.8764, 0.6264, 0.2117], ["Si", 0.9986, 0.2486, 0.1686], ["Ge", 0.2514, 0.0014, 0.1686], ["Si", 0.9986, 0.7486, 0.1686], ["Ge", 0.2514, 0.5014, 0.1686], ["Si", 0.4986, 0.2486, 0.1686], ["Ge", 0.7514, 0.0014, 0.1686], ["Si", 0.4986, 0.7486, 0.1686], ["Ge", 0.7514, 0.5014, 0.1686], ["Si", 0.1236, 0.1264, 0.1265], ["Si", 0.3764, 0.3736, 0.1265], ["Si", 0.1236, 0.6264, 0.1265], ["Si", 0.3764, 0.8736, 0.1265], ["Si", 0.6236, 0.1264, 0.1265], ["Si", 0.8764, 0.3736, 0.1265], ["Si", 0.6236, 0.6264, 0.1265], ["Si", 0.8764, 0.8736, 0.1265], ["Si", 0.0029, 0.9974, 0.0851], ["Si", 0.2506, 0.2481, 0.0846], ["Si", 0.0015, 0.4978, 0.0843], ["Si", 0.2508, 0.7498, 0.0838], ["Si", 0.4979, 0.0016, 0.084], ["Si", 0.7551, 0.2447, 0.0841], ["Si", 0.4994, 0.5003, 0.0851], ["Si", 0.7514, 0.7486, 0.086], ["Ge", 0.1195, 0.3649, 0.0405], ["Si", 0.3725, 0.1242, 0.0414], ["Ge", 0.1217, 0.8703, 0.0403], ["Si", 0.3791, 0.6284, 0.0424], ["Ge", 0.6204, 0.3653, 0.0434], ["Si", 0.8862, 0.1221, 0.0421], ["Ge", 0.6235, 0.8708, 0.0434], ["Si", 0.8791, 0.6277, 0.0444], ["Si", 0.0183, 0.2218, 0.9954], ["Ge", 0.2332, 0.0137, 0.9956], ["Si", 0.9831, 0.7572, 0.9988], ["Ge", 0.2656, 0.4853, 0.0008], ["Si", 0.479, 0.2619, 0.9999], ["Ge", 0.7718, 0.9784, 0.0012], ["Si", 0.5195, 0.7331, 0.0], ["Ge", 0.7372, 0.5124, 0.0041], ["La", 0.4714, 0.9137, 0.5097], ["O", 0.3748, 0.9962, 0.6491], ["O", 0.7879, 0.0817, 0.785], ["O", 0.0908, 0.6635, 0.7481], ["La", 0.9942, 0.7575, 0.5063], ["O", 0.3505, 0.4207, 0.5558], ["O", 0.8216, 0.6032, 0.7222], ["O", 0.7254, 0.0269, 0.9523], ["O", 0.6807, 0.8329, 0.8851], ["O", 0.1163, 0.8433, 0.8831], ["La", 0.7347, 0.24, 0.9256], ["Al", 0.294, 0.7587, 0.5523], ["N", 0.2342, 0.131, 0.7233], ["N", 0.4555, 0.243, 0.7547], ["La", 0.521, 0.9885, 0.9125], ["O", 0.8381, 0.3629, 0.8743], ["Al", 0.3776, 0.8361, 0.6492], ["O", 0.8252, 0.3406, 0.5918], ["La", 0.9521, 0.1385, 0.591], ["O", 0.2256, 0.6155, 0.8485], ["O", 0.198, 0.7194, 0.4633], ["O", 0.8412, 0.3334, 0.7067], ["O", 0.9703, 0.5288, 0.814], ["Al", 0.3189, 0.2762, 0.7261], ["O", 0.3706, 0.4008, 0.8343], ["La", 0.6236, 0.7494, 0.607], ["N", 0.0186, 0.5106, 0.6626], ["O", 0.4167, 0.1121, 0.5343], ["O", 0.6446, 0.5407, 0.5887], ["O", 0.5334, 0.2097, 0.9576], ["La", 0.9284, 0.7949, 0.7238], ["O", 0.5555, 0.295, 0.5907], ["La", 0.9932, 0.4788, 0.9219], ["O", 0.023, 0.2182, 0.531], ["La", 0.4353, 0.6022, 0.8259], ["La", 0.5119, 0.2743, 0.4981], ["O", 0.3709, 0.8812, 0.4377], ["O", 0.3688, 0.2994, 0.6691], ["O", 0.9023, 0.0264, 0.6539], ["La", 0.8945, 0.1898, 0.8323], ["O", 0.5164, 0.7908, 0.6697], ["O", 0.5935, 0.3711, 0.8829], ["O", 0.2688, 0.9067, 0.5344], ["La", 0.3722, 0.3737, 0.9074], ["O", 0.3658, 0.7616, 0.6015], ["O", 0.2779, 0.5362, 0.6547], ["La", 0.6247, 0.6855, 0.7196], ["O", 0.7928, 0.7732, 0.6433], ["O", 0.7747, 0.4763, 0.9528], ["O", 0.0253, 0.8202, 0.6584], ["La", 0.9012, 0.8712, 0.9035], ["O", 0.3762, 0.1589, 0.8828], ["Al", 0.1453, 0.0795, 0.7685], ["O", 0.6505, 0.1043, 0.8697], ["O", 0.8877, 0.7769, 0.8178], ["La", 0.8314, 0.1148, 0.7166], ["O", 0.68, 0.213, 0.4601], ["La", 0.2899, 0.622, 0.724], ["La", 0.2739, 0.7324, 0.9167], ["La", 0.1801, 0.0978, 0.5097], ["O", 0.6854, 0.4005, 0.5214], ["O", 0.6311, 0.6275, 0.433], ["O", 0.9446, 0.9149, 0.5778], ["O", 0.8834, 0.6389, 0.8905], ["La", 0.2794, 0.5239, 0.4999], ["O", 0.1222, 0.1284, 0.9769], ["La", 0.7053, 0.9181, 0.8129], ["O", 0.4489, 0.5926, 0.8969], ["O", 0.2303, 0.5227, 0.9492], ["O", 0.2561, 0.7907, 0.6795], ["O", 0.8812, 0.8592, 0.9822], ["La", 0.1651, 0.4025, 0.8221], ["O", 0.3853, 0.8693, 0.8661], ["La", 0.9108, 0.3979, 0.5164], ["O", 0.3822, 0.3698, 0.986], ["La", 0.6129, 0.3606, 0.7314], ["O", 0.0445, 0.5179, 0.4705], ["O", 0.6088, 0.5126, 0.6739], ["O", 0.8639, 0.6065, 0.5319], ["La", 0.6509, 0.6394, 0.9119], ["O", 0.4808, 0.7888, 0.9562], ["O", 0.683, 0.3362, 0.8011], ["Al", 0.3646, 0.9068, 0.8133], ["O", 0.222, 0.9876, 0.8081], ["Al", 0.9053, 0.8803, 0.6284], ["O", 0.3, 0.283, 0.4673], ["O", 0.7304, 0.8606, 0.7419], ["Al", 0.8609, 0.6274, 0.8369], ["N", 0.1524, 0.1641, 0.6179], ["O", 0.4935, 0.9854, 0.7945], ["O", 0.1626, 0.6667, 0.5522], ["La", 0.8162, 0.4874, 0.6501], ["O", 0.012, 0.9555, 0.4728], ["N", 0.8674, 0.3776, 0.4432], ["La", 0.1548, 0.3481, 0.6607], ["O", 0.2138, 0.4034, 0.734], ["O", 0.6229, 0.6286, 0.9885], ["Al", 0.7064, 0.4149, 0.8469], ["La", 0.6637, 0.6218, 0.5104], ["O", 0.1457, 0.3525, 0.8866], ["O", 0.7043, 0.5749, 0.8376], ["La", 0.1172, 0.7631, 0.8153], ["La", 0.4475, 0.4688, 0.6203], ["O", 0.281, 0.96, 0.947], ["La", 0.9739, 0.4756, 0.7414], ["N", 0.9596, 0.0598, 0.8809], ["N", 0.1442, 0.1224, 0.4386], ["O", 0.7962, 0.7581, 0.4655], ["La", 0.1304, 0.6631, 0.6279], ["O", 0.0347, 0.9809, 0.7428], ["O", 0.9436, 0.2891, 0.9598], ["O", 0.4076, 0.6948, 0.5203], ["O", 0.6271, 0.8182, 0.543], ["O", 0.4842, 0.564, 0.7541], ["La", 0.4741, 0.0508, 0.7227], ["La", 0.1518, 0.0022, 0.6729], ["La", 0.1758, 0.0562, 0.8845], ["O", 0.4797, 0.4803, 0.4657], ["O", 0.0833, 0.2053, 0.7971], ["O", 0.6379, 0.1524, 0.7025], ["La", 0.3784, 0.1625, 0.6049], ["Al", 0.6785, 0.3828, 0.5746], ["O", 0.0426, 0.6939, 0.9595], ["La", 0.5055, 0.2134, 0.8264], ["O", 0.3356, 0.7683, 0.7862]]}, "structure_after_r2scan": {"lattice_angstrom": [[10.99, 0.0, 0.0], [0.0, 10.99, 0.0], [0.0, 0.0, 32.587]], "sites_fractional": [["Si", 0.0277, 0.0198, 0.4282], ["Si", 0.2382, 0.231, 0.4234], ["Si", 0.979, 0.4665, 0.4276], ["Si", 0.2648, 0.7729, 0.424], ["Si", 0.4774, 0.9883, 0.4246], ["Si", 0.7578, 0.2706, 0.4272], ["Si", 0.5177, 0.5256, 0.4211], ["Si", 0.7379, 0.7288, 0.4214], ["Ge", 0.1243, 0.3728, 0.3815], ["Si", 0.378, 0.1251, 0.3793], ["Ge", 0.1211, 0.8755, 0.3803], ["Si", 0.3748, 0.6335, 0.38], ["Ge", 0.622, 0.3748, 0.3796], ["Si", 0.8753, 0.1261, 0.3849], ["Ge", 0.6222, 0.8771, 0.382], ["Si", 0.8835, 0.6199, 0.3822], ["Si", 0.9976, 0.2465, 0.3394], ["Ge", 0.2497, 0.0021, 0.3374], ["Si", 0.9986, 0.7472, 0.3382], ["Ge", 0.2506, 0.502, 0.3384], ["Si", 0.499, 0.2489, 0.3372], ["Ge", 0.7533, 0.0032, 0.3392], ["Si", 0.5017, 0.7515, 0.3376], ["Ge", 0.7534, 0.502, 0.3379], ["Si", 0.1236, 0.1264, 0.2951], ["Si", 0.3764, 0.3736, 0.2951], ["Si", 0.1236, 0.6264, 0.2951], ["Si", 0.3764, 0.8736, 0.2951], ["Si", 0.6236, 0.1264, 0.2951], ["Si", 0.8764, 0.3736, 0.2951], ["Si", 0.6236, 0.6264, 0.2951], ["Si", 0.8764, 0.8736, 0.2951], ["Si", 0.9986, 0.0014, 0.2539], ["Si", 0.2514, 0.2486, 0.2539], ["Si", 0.9986, 0.5014, 0.2539], ["Si", 0.2514, 0.7486, 0.2539], ["Si", 0.4986, 0.0014, 0.2539], ["Si", 0.7514, 0.2486, 0.2539], ["Si", 0.4986, 0.5014, 0.2539], ["Si", 0.7514, 0.7486, 0.2539], ["Ge", 0.1236, 0.3736, 0.2117], ["Si", 0.3764, 0.1264, 0.2117], ["Ge", 0.1236, 0.8736, 0.2117], ["Si", 0.3764, 0.6264, 0.2117], ["Ge", 0.6236, 0.3736, 0.2117], ["Si", 0.8764, 0.1264, 0.2117], ["Ge", 0.6236, 0.8736, 0.2117], ["Si", 0.8764, 0.6264, 0.2117], ["Si", 0.9986, 0.2486, 0.1686], ["Ge", 0.2514, 0.0014, 0.1686], ["Si", 0.9986, 0.7486, 0.1686], ["Ge", 0.2514, 0.5014, 0.1686], ["Si", 0.4986, 0.2486, 0.1686], ["Ge", 0.7514, 0.0014, 0.1686], ["Si", 0.4986, 0.7486, 0.1686], ["Ge", 0.7514, 0.5014, 0.1686], ["Si", 0.1236, 0.1264, 0.1265], ["Si", 0.3764, 0.3736, 0.1265], ["Si", 0.1236, 0.6264, 0.1265], ["Si", 0.3764, 0.8736, 0.1265], ["Si", 0.6236, 0.1264, 0.1265], ["Si", 0.8764, 0.3736, 0.1265], ["Si", 0.6236, 0.6264, 0.1265], ["Si", 0.8764, 0.8736, 0.1265], ["Si", 0.0018, 0.9986, 0.0852], ["Si", 0.2486, 0.2501, 0.0848], ["Si", 0.9999, 0.4991, 0.0845], ["Si", 0.2497, 0.7511, 0.0841], ["Si", 0.4965, 0.0032, 0.0844], ["Si", 0.7529, 0.247, 0.0843], ["Si", 0.4992, 0.5006, 0.0851], ["Si", 0.7499, 0.7501, 0.0861], ["Ge", 0.1177, 0.3677, 0.0406], ["Si", 0.3708, 0.1267, 0.0419], ["Ge", 0.1213, 0.8722, 0.0403], ["Si", 0.3775, 0.6296, 0.0429], ["Ge", 0.6197, 0.3672, 0.0426], ["Si", 0.8833, 0.1245, 0.0428], ["Ge", 0.6216, 0.8739, 0.0438], ["Si", 0.8772, 0.6289, 0.0445], ["Si", 0.0132, 0.226, 0.9961], ["Ge", 0.2297, 0.02, 0.9961], ["Si", 0.9807, 0.7597, 0.9994], ["Ge", 0.2642, 0.4874, 0.0015], ["Si", 0.4756, 0.2639, 0.0001], ["Ge", 0.7699, 0.9815, 0.0019], ["Si", 0.5163, 0.7367, 0.001], ["Ge", 0.7339, 0.5171, 0.0039], ["La", 0.4565, 0.9166, 0.5118], ["O", 0.3546, 0.0102, 0.6503], ["O", 0.7728, 0.094, 0.7846], ["O", 0.0805, 0.6686, 0.7519], ["La", 0.9729, 0.777, 0.5164], ["O", 0.3301, 0.4132, 0.5565], ["O", 0.8059, 0.6095, 0.7231], ["O", 0.7249, 0.0281, 0.9527], ["O", 0.6711, 0.8409, 0.8852], ["O", 0.1065, 0.8582, 0.8859], ["La", 0.7292, 0.242, 0.9249], ["Al", 0.2761, 0.7655, 0.5529], ["N", 0.2237, 0.1376, 0.7245], ["N", 0.4384, 0.258, 0.7548], ["La", 0.5079, 0.9959, 0.9136], ["O", 0.8257, 0.3698, 0.8747], ["Al", 0.3595, 0.851, 0.6502], ["O", 0.8139, 0.3458, 0.5919], ["La", 0.9326, 0.1433, 0.5921], ["O", 0.2126, 0.6276, 0.8508], ["O", 0.1994, 0.7109, 0.462], ["O", 0.8334, 0.3365, 0.7076], ["O", 0.9512, 0.5259, 0.8147], ["Al", 0.3018, 0.2866, 0.7253], ["O", 0.3606, 0.414, 0.8346], ["La", 0.5945, 0.7494, 0.6074], ["N", 0.0018, 0.5253, 0.6603], ["O", 0.3956, 0.1146, 0.5349], ["O", 0.628, 0.5421, 0.5876], ["O", 0.5295, 0.2076, 0.9583], ["La", 0.9146, 0.8036, 0.7325], ["O", 0.5422, 0.296, 0.5867], ["La", 0.9844, 0.4863, 0.9213], ["O", 0.0073, 0.217, 0.5312], ["La", 0.4243, 0.6156, 0.8265], ["La", 0.4988, 0.2802, 0.5025], ["O", 0.3694, 0.8768, 0.4374], ["O", 0.3507, 0.309, 0.6682], ["O", 0.8669, 0.0261, 0.6504], ["La", 0.8854, 0.205, 0.83], ["O", 0.4976, 0.8068, 0.671], ["O", 0.5825, 0.378, 0.8837], ["O", 0.2436, 0.9092, 0.5322], ["La", 0.3629, 0.3845, 0.9072], ["O", 0.348, 0.7827, 0.6017], ["O", 0.2634, 0.5505, 0.6535], ["La", 0.6097, 0.6973, 0.7194], ["O", 0.7718, 0.7614, 0.6403], ["O", 0.7698, 0.4827, 0.9525], ["O", 0.9984, 0.8288, 0.6649], ["La", 0.8895, 0.884, 0.905], ["O", 0.3633, 0.1683, 0.8829], ["Al", 0.135, 0.0903, 0.77], ["O", 0.637, 0.1095, 0.8701], ["O", 0.878, 0.7806, 0.8148], ["La", 0.8106, 0.1217, 0.7152], ["O", 0.6686, 0.2166, 0.4615], ["La", 0.2741, 0.6333, 0.7246], ["La", 0.2646, 0.7398, 0.918], ["La", 0.1698, 0.1034, 0.5095], ["O", 0.6781, 0.4048, 0.521], ["O", 0.6278, 0.6253, 0.4321], ["O", 0.9377, 0.8912, 0.5798], ["O", 0.877, 0.6503, 0.8898], ["La", 0.2646, 0.5271, 0.5011], ["O", 0.1158, 0.1314, 0.9771], ["La", 0.6911, 0.9324, 0.815], ["O", 0.4399, 0.6019, 0.8977], ["O", 0.2251, 0.527, 0.9506], ["O", 0.2378, 0.8052, 0.6802], ["O", 0.8797, 0.8631, 0.9836], ["La", 0.1559, 0.415, 0.8217], ["O", 0.3781, 0.874, 0.866], ["La", 0.9013, 0.4003, 0.5172], ["O", 0.3793, 0.3715, 0.986], ["La", 0.5978, 0.371, 0.7314], ["O", 0.0471, 0.5007, 0.4709], ["O", 0.5882, 0.5238, 0.6728], ["O", 0.8538, 0.6077, 0.532], ["La", 0.6423, 0.6471, 0.912], ["O", 0.4741, 0.7944, 0.9578], ["O", 0.6704, 0.3466, 0.8015], ["Al", 0.354, 0.9173, 0.8141], ["O", 0.2113, 0.9982, 0.8097], ["Al", 0.8828, 0.8753, 0.6307], ["O", 0.2929, 0.2823, 0.467], ["O", 0.7129, 0.868, 0.7441], ["Al", 0.8497, 0.6342, 0.8366], ["N", 0.1275, 0.1706, 0.6202], ["O", 0.4806, 0.9971, 0.7948], ["O", 0.1467, 0.6717, 0.5539], ["La", 0.7998, 0.5081, 0.6493], ["O", 0.0033, 0.9595, 0.4729], ["N", 0.863, 0.3738, 0.4414], ["La", 0.1351, 0.365, 0.6596], ["O", 0.1967, 0.4132, 0.733], ["O", 0.6205, 0.6342, 0.9889], ["Al", 0.6941, 0.4231, 0.8476], ["La", 0.653, 0.6255, 0.5112], ["O", 0.1358, 0.3597, 0.8862], ["O", 0.6923, 0.5835, 0.8387], ["La", 0.1089, 0.7787, 0.8185], ["La", 0.4313, 0.47, 0.6208], ["O", 0.2789, 0.9695, 0.9475], ["La", 0.9575, 0.4809, 0.7423], ["N", 0.942, 0.0718, 0.8794], ["N", 0.1379, 0.1224, 0.4355], ["O", 0.7853, 0.7615, 0.4667], ["La", 0.1117, 0.6805, 0.6296], ["O", 0.0208, 0.9953, 0.7453], ["O", 0.9379, 0.2937, 0.9607], ["O", 0.3943, 0.6977, 0.5238], ["O", 0.6161, 0.8225, 0.5441], ["O", 0.4695, 0.5774, 0.7548], ["La", 0.4557, 0.0626, 0.7229], ["La", 0.1321, 0.011, 0.6753], ["La", 0.1622, 0.0729, 0.8857], ["O", 0.4705, 0.4845, 0.4663], ["O", 0.0776, 0.2174, 0.7983], ["O", 0.6187, 0.165, 0.7018], ["La", 0.3533, 0.1713, 0.6051], ["Al", 0.6673, 0.3861, 0.5743], ["O", 0.0385, 0.6967, 0.9597], ["La", 0.4934, 0.2223, 0.8264], ["O", 0.3225, 0.7799, 0.7867]]}, "definitions": "The barrier for holes is the channel's valence edge less the insulator's, and that for electrons is the insulator's conduction edge less the channel's. By our own rule, the glass's valence edge passes over one filled level for every 20 anions, which in oxides usually puts it 0.2 to 0.7 eV under the highest, and with nitrogen can put it further. Its conduction edge passes over up to as many empty levels that are spread over fewer than ten atoms.", "run_times": ["r²SCAN and HSE06 on the channel's crystal in our DFT code (8 atoms): 120 s on 16 vCPUs (Intel Xeon).", "melt, quench and vibrations of the glass with PET-MAD, 6 runs (97 atoms): 1,445 to 1,793 s each on 4 vCPUs (AMD EPYC).", "r²SCAN relaxation of the glass in our DFT code, 6 runs (97 atoms): 278 to 640 s each on 16 vCPUs (AMD EPYC, Intel Xeon).", "levels of the glass in our DFT code, once with HSE06 and twice with dielectric-dependent PBE0, 6 runs (97 atoms): 256 to 972 s each on 16 vCPUs (AMD EPYC, Intel Xeon).", "melt and quench of the insulator on the channel with PET-MAD, 10 runs (213 atoms): 917 to 1,190 s each on 16 vCPUs (AMD EPYC, Intel Xeon).", "r²SCAN relaxation of the stack in our DFT code, 10 runs (213 atoms): 337 to 644 s each on 16 vCPUs (Intel Xeon)."]}